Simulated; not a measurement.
{"formula": "SrCaCuO2Br2", "space_group": "I4mm", "property": "band gap", "method": {"name": "HSE06, without phonons or spin–orbit coupling", "program": "dft", "known_error": "In our tests on nine magnetic oxides of copper, HSE06's gap was always wider than the measured one, by 1.4 eV on average."}, "notes": ["Whether the gap is direct is judged in the zone of the magnetic cell, which is twice as large as the crystal's primitive cell and folds its bands.", "Excitations within a partly filled d shell can absorb light far below this gap.", "The remaining notes are on the crystal's structure and ground state.", "r²SCAN+rVV10 can choose the wrong magnetic order, or give one to a crystal that really has none."], "values": {"band_gap_eV": 2.86, "gap_type": "indirect", "least_direct_gap_eV": 3.42, "sizes_of_the_largest_moments_within_atomic_spheres_μB": {"Cu": 0.67}}, "structure": {"cell": {"a": 3.904, "c": 17.301}, "sites": [["Sr", "2a", 0, 0, 0], ["Ca", "2a", 0, 0, 0.1856], ["Cu", "2a", 0, 0, 0.6001], ["O", "4b", 0, 0.5, 0.0995], ["Br", "2a", 0, 0, 0.418], ["Br", "2a", 0, 0, 0.7673]], "relaxed_in": "r²SCAN+rVV10", "starting_structure": "a calculated one from the Open Quantum Materials Database"}, "ground_state": {"method": "r²SCAN+rVV10", "program": "dft", "energy_above_hull_meV_per_atom": 7, "band_gap_eV": 0.64, "magnetic_order": "antiferromagnetic"}, "run_times": {"this_property": ["HSE06 single point with band energies (14 atoms, 32 k-points, bands at 4 k-points, spin-polarised): 58 s on 16 vCPUs (Intel Xeon)."]}}